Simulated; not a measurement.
{"property": "adsorption energy", "adsorbate": "AsH3", "adsorbate_name": "arsine", "adsorbate_formula": "H3As", "surface": "bare anatase TiO₂(101)", "series": ["Adsorption of the hydrides of Ge, As, Se and Br on bare anatase TiO₂(101), changing the element", "Adsorption of AsH3 on bare oxides, changing the oxide"], "definition": "The energy of the slab with one adsorbate, less those of the relaxed clean slab and the free adsorbate, so that a negative one means binding. It has no zero-point, thermal or spin–orbit term.", "method": "Plane-wave PAW DFT, with a dipole correction and Gaussian smearing of 0.01 eV, extrapolated to none. r²SCAN+rVV10 relaxed the slabs at a cutoff of 570 eV with the Γ point. rev-vdW-DF2, RPBE-D3, HSE06-D3 and ωB97M-V are self-consistent single points on those structures, at 510 eV (570 for ωB97M-V). D3 is the dftd3 library's, with zero damping for RPBE and Becke–Johnson damping for HSE06. The free adsorbate is in a box, at Γ. The DFT code's cutoffs are the middle of a smooth edge, and its single points have its search for lower electronic states. The slab's runs have no spin, and that with the adsorbate was tested for a magnetic state.", "slab": "The slab was cut from the bulk crystal, with 4 corrugated layers, of which the lowest is held. Its back is bare and relaxed. Its cell has 96 O and 48 Ti, and one adsorbate on one side, which is 0.86 per nm².", "search": "The learned potential PET-MAD with D3 proposed poses from 80 starts and 48 further moves. DFT took a few steps in 10 trials, and went on to relax 5. The search was for the whole molecule, and didn't look for its reactions, whose products may lie much lower. Starts were put in contact, so a barrier may lie between the gas and a structure here.", "known_errors": "Against 25 measured energies of small molecules on bare MgO, TiO₂ and ZnO, r²SCAN+rVV10 passed our check. It missed them by 0.12 eV on average (20% of their mean), always binding too strongly, and changes between like cases by 0.08 eV (23%). The other methods' errors in the energies were 9% in rev-vdW-DF2, 17% in RPBE-D3, 24% in HSE06-D3 and 19% in ωB97M-V. None of those adsorbates had As, so this case counts as unchecked. In 76 adsorptions of molecules on silicon and, less often, its oxide and nitride, mostly weak ones, the mean differences from our values corrected to CCSD(T) were 8% (0.05 eV) for r²SCAN+rVV10, 10% for rev-vdW-DF2, 12% for ωB97M-V, 15% for RPBE-D3 and 17% for HSE06-D3. In 70 random cases, two searches that were at least as thorough as this one differed by over 0.05 eV in five (by up to 1.2 eV, or about 50%), and in a sixth only one of them found a minimum with the molecule whole. So a lower structure is missed in a few per cent or more. In 25 cases, 1.3 to 2 times the area moved the energy by 0.02 eV on average (1%), and 0.19 at most. In 27 cases on nine crystalline faces, a slab half as thick again moved it by 0.01 eV on average (1%) and 0.08 at most, but on rutile TiO₂(110) the thickness moved it by up to 0.3 eV (12%).", "adsorption_energy_eV": {"r²SCAN+rVV10": -0.57, "rev-vdW-DF2": -0.47, "RPBE-D3": -0.51, "HSE06-D3": -0.71, "ωB97M-V": -0.58}, "agreement": "The 5 functionals agree on the sign. They span 0.24 eV, or 42% of r²SCAN+rVV10's value.", "log10_of_the_desorption_rate_per_s": {"about": "Only an estimate, which takes the binding energy for the barrier. Its prefactor of 1e15 per second is assumed, and could be off by two or three powers of ten. Each 0.1 eV of error in the energy is about another, and r²SCAN+rVV10 mostly binds too strongly, so the true rate is probably higher, and may lie outside the range. A reaction may come first.", "150 °C": {"r²SCAN+rVV10": 8, "range_over_the_functionals": [7, 9]}, "300 °C": {"r²SCAN+rVV10": 10, "range_over_the_functionals": [9, 11]}}, "in_r²SCAN+rVV10": {"geometry": {"about": "A bond here is a distance within 0.4 Å of the sum of two covalent radii, or 0.3 Å with H.", "binding": "Its As is bonded to 1 Ti of the surface.", "bonds_to_the_surface": {"adsorbate As (which had bonds to 3 H) to surface Ti (which had bonds to 5 O)": {"ang": [2.9], "bond_index_ICOBI": [0.26]}}, "height_of_its_lowest_As_over_the_outermost_O_ang": 1.89, "its_most_changed_bonds_free_and_adsorbed_ang": {"As–H": [[1.516, 1.501], [1.516, 1.506], [1.516, 1.506]]}, "angles_free_and_adsorbed_deg": {"at its bonded As": [[91.4, 91.4, 91.5], [95.8, 96.4, 96.4]]}, "largest_move_in_the_slab_but_for_H_ang": {"Ti": 0.09}, "shortest_distance_to_its_periodic_images_ang": 8.52}, "parts_of_the_energy_eV": {"straining_the_slab": 0.08, "straining_the_adsorbate": 0.04, "joining_the_two_in_those_shapes": -0.69}, "rVV10's_term_within_the_whole_eV": -0.18, "bader_charges_e": {"net_on_the_adsorbate's_atoms": 0.1, "at_its_closest_bonds_before_and_after": {"adsorbate As (which had bonds to 3 H)": [0.75, 0.75], "surface Ti (which had bonds to 5 O)": [2.29, 2.29]}}, "dipole_of_the_free_adsorbate_debye": 0.24, "shift_of_the_vacuum_level_on_adsorption_eV": -0.5, "vibrations": {"about": "Harmonic and unscaled. The slab is fixed but for atoms bonded to the adsorbate (unless 6.5 or more times as heavy as their partner), so some modes are partly the slab's. The zero-point change is with all of it fixed. The adsorbed list has only modes with over 12% of their kinetic energy on the adsorbate, so it may lack the As–Ti stretching against the surface, in which mostly the slab's lighter atom moves. Modes against the surface are rough, and those under 100 cm⁻¹ aren't listed.", "free_per_cm": [2204, 2204, 2187, 1021, 1020, 929], "adsorbed_per_cm": [2277, 2251, 2233, 1010, 1009, 896, 251, 249], "change_of_zero_point_energy_on_adsorption_eV": 0.05}, "other_relaxed_structures": [{"binding": "Its H is near enough to the surface's Ti for a long or partial bond.", "closest_bonds": ["adsorbate H (which had bonds to 1 As) to surface Ti (which had bonds to 5 O), 2.42 Å"], "energy_from_the_same_zero_eV": -0.29}], "structure": {"about": "In Å, from the slab's nearest atom, with z along the outward normal.", "cell_ang": [[11.325, 0.0, 0.0], [0.0, 10.247, 0.0], [0.0, 0.0, 30.0]], "adsorbate": ["As 0.00 -1.13 2.67", "H 1.12 -0.78 3.62", "H -1.12 -0.77 3.62", "H -0.01 -2.60 2.95"], "nearest_atoms_of_the_slab": ["Ti 0.00 0.00 0.00", "O -1.88 -3.49 0.77", "O 1.88 -3.49 0.77", "O -1.91 -0.49 0.11", "O 1.91 -0.49 0.11", "O 0.00 1.64 0.82", "O 0.00 -1.92 -0.66", "Ti -1.89 -2.32 -0.66", "Ti 1.89 -2.32 -0.66", "O 0.00 -5.60 0.14"]}}, "orbital_levels_from_the_vacuum_eV": {"about": "A thin slab's edges differ from a thick crystal's, and may be those of either face. An empty level within 1.2 eV of the vacuum is left out.", "r²SCAN+rVV10": {"clean_slab_over_the_whole_zone": {"highest_filled": -7.73, "lowest_empty": -4.96}, "free_adsorbate": {"highest_filled": -7.06}, "clean_slab_on_the_mesh": {"highest_filled": -7.85, "lowest_empty": -4.96}, "with_the_adsorbate_on_the_mesh": {"highest_filled": -7.32, "lowest_empty": -4.47, "shares_of_those_on_the_adsorbate": [0.45, 0.0]}}, "HSE06": {"clean_slab_over_the_whole_zone": {"highest_filled": -8.46, "lowest_empty": -4.55}, "free_adsorbate": {"highest_filled": -7.54}, "clean_slab_on_the_mesh": {"highest_filled": -8.58, "lowest_empty": -4.55}, "with_the_adsorbate_on_the_mesh": {"highest_filled": -7.84, "lowest_empty": -4.05, "shares_of_those_on_the_adsorbate": [0.63, 0.0]}}}, "runs_below": "They are those on the slab with its adsorbate, and any that ran out of memory. The references' had like inputs, and are left out with their warnings. The first steps were stopped after six on purpose, which the DFT code can call a failure.", "run_times": ["search for poses with the learned potential PET-MAD-S 1.6.0 and D3 (148 atoms): 1,906 s on 16 vCPUs (AMD EPYC).", "r²SCAN+rVV10 first steps from several poses in the DFT code, 3 runs (148 atoms): 262 to 587 s each on 8 vCPUs (AMD EPYC).", "r²SCAN+rVV10 relaxation, 4 runs (148 atoms): 137 to 221 s each on 8 vCPUs (AMD EPYC).", "r²SCAN+rVV10 forces at displaced structures, for vibrations, in the DFT code (148 atoms): 1,279 s on 8 vCPUs (AMD EPYC).", "r²SCAN+rVV10 single point, 2 runs (148 atoms): 257 to 320 s each on 8 vCPUs (AMD EPYC).", "rev-vdW-DF2 and RPBE single points (148 atoms): 58 s on 8 vCPUs (AMD EPYC).", "HSE06 single point (148 atoms): 19 s on one H200.", "ωB97M-V single point (148 atoms): 27 s on one H200."]}